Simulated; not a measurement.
{"formula": "TiTa2Cr", "space_group": "P4/mmm", "property": "altermagnetism and spin splitting", "method": {"name": "r²SCAN", "program": "dft", "known_error": "Its classing of a given order agreed with a second analysis for all 137 antiferromagnets in our tests, so it is as sure as the calculated order and structure."}, "notes": ["The values leave out spin–orbit coupling.", "The remaining notes are on the crystal's structure and ground state.", "r²SCAN puts the magnetic metals Cr, Fe and Co too low in energy beside many of their compounds, so one that has been made can seem unstable, most of all where that element is among its competing phases.", "r²SCAN can give a metal moments that are too large, or that the real one lacks, and can choose the wrong order."], "caution": "The crystal's structure or ground state is in some doubt; see the notes after the results.", "structure": {"cell": {"a": 3.115, "c": 6.653}, "sites": [["Ti", "1a", 0, 0, 0], ["Ta", "2h", 0.5, 0.5, 0.2741], ["Cr", "1b", 0, 0, 0.5]], "relaxed_in": "r²SCAN", "starting_structure": "a calculated one from the Alexandria database"}, "values": {"is_altermagnet": false, "largest_spin_moment_within_a_sphere_μB": 0.63}, "ground_state": {"method": "r²SCAN", "program": "dft", "energy_above_hull_meV_per_atom": 107, "magnetic_order": "antiferromagnetic", "kind_of_order_is_decided_in_this_method": false}, "notes_on_the_results": {"notes": ["In the calculated order, spins are parallel out to 6.23 Å, and opposed in all of the Cr–Cr pairs at 6.65 Å and in none at 6.97 Å. The real crystal's pattern can be another.", "It isn't an altermagnet, since a translation takes one spin's atoms to the other's, which makes the two spins' bands the same at every k-point. None of the orders that were searched is one.", "The remaining notes are on the crystal's structure and ground state.", "The magnetic order is undecided, since the lowest states are too close to rank with confidence."]}}